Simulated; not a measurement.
{"formula": "Ti2Co2Au", "space_group": "P4/mbm", "property": "optical response and colour of a metal", "method": {"name": "r²SCAN", "program": "dft", "known_error": "In our tests on 21 metals, its reflectance near 633 nm missed the measured one by 4 percentage points in the median, but by 19 to 28 in copper, TiN and AuAl₂, and in an earlier test by 38 in VN."}, "notes": ["The spectrum is that of independent particles, without local fields or spin–orbit coupling. The free electrons' damping isn't calculated, but taken as 0.1 eV. The transitions between bands are smeared by 0.1 eV, and their lifetimes, which would smooth peaks and dips, are left out.", "A reflectance is a flat surface's at normal incidence, and the colour is that of its mirror reflection in daylight. They and ε are means over polarisations. The film is free-standing and has that mean ε, and the sunlight is AM1.5G. The sphere is far smaller than the wavelength, and a value for a range is a mean over photon energy. The dip is the lowest clear local minimum from 390 to 750 nm, and its place is only rough.", "r²SCAN puts the filled d bands of Au too high, so any transitions from them begin too low, in a true metal by some tenths of an eV. These are the figures of the magnetic order that is given, and can change much with that order. The plasma energy and colour can be far off if the moments are false.", "The lowest plasmon is taken as the first energy at which ε₁ rises through zero with an ε₂ under 2, or under 5 if that zero is sharp. The strongest peak of energy loss can lie far higher. Over 8 eV ε₁ often grazes zero, so the plasmon can be many eV wide, and another zero could have counted. Its energy hasn't been tested against measurement.", "The remaining notes are on the crystal's structure and ground state.", "r²SCAN puts the magnetic metals Cr, Fe and Co too low in energy beside many of their compounds, so one that has been made can seem unstable, most of all where that element is among its competing phases.", "r²SCAN can give a metal moments that are too large, or that the real one lacks, and can choose the wrong order."], "values": {"unscreened_plasma_energy_of_free_electrons_eV": 2.7, "least_unscreened_plasma_energy_over_polarisations_eV": 2.48, "polarisation_of_plasmon_and_onset": "along c", "lowest_plasmon_eV": 11.76, "interband_onset_eV": null, "reflectance_percent": {"450 nm": 58, "550 nm": 54, "633 nm": 54, "650 nm": 54}, "permittivity_at_633_nm": {"ε1": 6.4, "ε2": 25}, "dip_in_reflectance": {"wavelength_nm": 570, "reflectance_percent": 53}, "interband_ε2": {"0.5 eV": 87, "0.75 eV": 51, "1 eV": 41, "1.25 eV": 31, "1.5 eV": 28, "2 eV": 25, "3 eV": 24, "5 eV": 7.5}, "colour_CIELAB": {"L*": 79, "a*": 0, "b*": -4, "C*": 4}, "sunlight_absorbed_by_an_opaque_piece_percent": 42, "daylight_through_a_10_nm_film_percent": 17, "width_of_hyperbolic_range_eV": 0.0, "absorption_of_a_small_sphere_in_water_um2_per_um3": {"400 to 700 nm": 9.2, "700 to 1350 nm": 4.3}, "mean_interband_ε2_from_800_to_2500_nm": 43}, "structure": {"cell": {"a": 6.86, "c": 2.92}, "sites": [["Ti", "4g", 0.1636, 0.6636, 0], ["Co", "4h", 0.3679, 0.8679, 0.5], ["Au", "2b", 0, 0, 0.5]], "relaxed_in": "r²SCAN", "starting_structure": "a calculated one from the Open Quantum Materials Database"}, "ground_state": {"method": "r²SCAN", "program": "dft", "energy_above_hull_meV_per_atom": 83, "magnetic_order": "antiferromagnetic"}, "notes_on_the_results": {"notes": ["The free electrons' plasma energy is 2.70 eV (2.5 across c and 3.1 along c). The plasmon is given for light polarised along c, where the crystal conducts best. That polarisation's ε₁ first rises through zero at 0.79 eV, but with an ε₂ of 56 that is too damped to count as a plasmon. The lowest zero that is sharp, or has little loss, is the plasmon at 11.76 eV.", "For light polarised along c, the ε₂ of the transitions between bands is already over 1 at 0.3 eV, the lowest energy that is looked at, so no onset is given. A clear window, in which it stays under 1 just above the plasmon, is looked for only where the plasmon lies under 5 eV.", "At 633 nm, by axis, ε is 9.0 + 21i across c and 1.3 + 34i along c. Depending on the polarisation, it reflects 50% across c and 61% along c, a contrast of 12 points by the unrounded values.", "The absorption of a small sphere of it in water has no strong, clear peak between 0.5 and 5 eV, but rises to 64 μm² per μm³ by 5 eV. The sphere's plasmon needs ε₁ near −3.5 and a small ε₂.", "From 2.46 eV to 2.81 eV, ε₁ is negative for one polarisation and positive for another, and that is the widest of several such stretches. But to count as hyperbolic it has to be larger in size than ε₂ in both, and no such range is 0.05 eV wide. Within that stretch it comes nearest at 2.60 eV, where ε is 4.9 + 27i across c and −1.8 + 28i along c."]}, "run_times": {"this_property": ["r²SCAN single point with independent-particle optics (10 atoms, 600 k-points, 300-point k-mesh for the optics, 162 bands, k·p interpolation between the k-points, spin-polarised): 78 s on 16 vCPUs (AMD EPYC)."]}}